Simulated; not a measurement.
{"formula": "Bi2O2(SeO3)", "space_group": "Aem2", "property": "the electronic and static permittivities, Born charges and optical vibrations at Γ", "method": {"name": "the dielectric response, starting from the crystal as relaxed in BLYP", "program": "our DFT code", "run_in": "BLYP", "as_run": ["Our DFT code calculated the response to a field and the vibrations at Γ by perturbation theory in BLYP, for the relaxed crystal."], "by_quantity": ["birefringence: BLYP, of the electrons alone, at long wavelengths; in size", "refractive index: BLYP, of the electrons alone, at long wavelengths"], "in_general": "Perturbation theory gives the electronic permittivity and, except in most magnets, the Born charges. Where it can't take the ground state's functional, another stands in. Harmonic vibrations give the ions' part. Against measurements, r²SCAN's electronic permittivity was typically 5% off (HSE06's 2%), at worst 31% high or 66% low, and the top frequency 3%. Across 120 crystals, r²SCAN's static permittivity was typically 4% off below 20, and 21% above. Our DFT code gives the electrons' response and force constants. A repeat uses VASP. Our own scripts take slopes where runs give only forces or Berry phases, impose symmetry and sum rules, find the modes, and apply Gonze and Lee's formulas."}, "notes": ["Our DFT code calculated the response to a field and the vibrations at Γ by perturbation theory in BLYP, for the relaxed crystal."], "caution": "Some of these results are doubtful; see the notes after them.", "values": {"electronic_permittivity": 4.71, "static_permittivity": null, "refractive_index": 2.171, "birefringence": 0.172, "lowest_optical_vibration_at_Γ_in_cm⁻¹": -1, "highest_vibration_at_Γ_without_the_longitudinal_shift_in_cm⁻¹": 746, "highest_vibration_at_Γ_with_the_longitudinal_shift_in_cm⁻¹": 749}, "structure": {"cell": {"a": 11.999, "b": 17.09, "c": 5.647}, "sites": [["Bi", "4c", 0.1185, 0.25, 0], ["Bi", "4c", 0.3653, 0.25, 0.464], ["Bi", "8d", 0.1047, 0.0852, 0.4552], ["Se", "8d", 0.3521, 0.0932, 0.9737], ["O", "4a", 0, 0, 0.2539], ["O", "4c", 0.1991, 0.25, 0.3527], ["O", "8d", 0.0161, 0.1595, 0.1817], ["O", "8d", 0.2401, 0.0526, 0.1191], ["O", "8d", 0.2844, 0.1584, 0.7802], ["O", "8d", 0.4154, 0.1545, 0.1842]], "relaxed_in": "BLYP", "starting_structure": "a measured one from the Crystallography Open Database"}, "notes_on_the_results": {"notes": ["Electronic permittivity ε∞, with the ions held: 4.32 along a, 4.74 along b and 5.07 along c, with a mean of 4.71. Well below the gap and above the vibrations, the mean gives a refractive index of 2.171, and the birefringence is 0.172. Light that passes straight through the layers has indices of 2.178 and 2.252, which differ by 0.073.", "Born charges in e, as means over directions, with their range over an element's sites: Bi +3.81 to +4.27, Se +2.82, O −2.58 to −1.97.", "The static permittivity is too unsure to count as a result. A polar vibration, at 1i cm⁻¹, is too near zero to tell whether the crystal would distort, since for such a vibration a real frequency under 20 cm⁻¹ can't be told from an imaginary one. From the electrons and the real vibrations alone, the static permittivity would be 11.8 along a, 16.9 along b and 39.6 along c, with a mean of 22.8.", "Optical vibrations at Γ, without the longitudinal shift, run from 1i to 746 cm⁻¹, and number 93. The lowest one's kinetic energy is 72% Bi and 20% O, and the highest one's 88% O and 12% Se. With the field that a long polar wave brings, the highest frequency in any direction is 749 cm⁻¹.", "By site, the lowest vibration's kinetic energy is 51% Bi3, 20% Bi2 and 12% O2."], "on_the_method": {"caveats": ["The static permittivity is too unsure to count as a result. A polar vibration, at 1i cm⁻¹, is too near zero to tell whether the crystal would distort, since for such a vibration a real frequency under 20 cm⁻¹ can't be told from an imaginary one."]}}, "run_times": {"this_calculation": ["Our DFT code, BLYP DFPT Γ-point phonons, permittivity and Born charges with their ground state (32 atoms, 16 k-points, further k-points of its own for the field's response): 2.1 min on 16 vCPUs (AMD EPYC).", "Our DFT code, BLYP DFPT Γ-point phonons with their ground state (32 atoms, 81 k-points): 8.6 min on 16 vCPUs (Intel Xeon).", "Together these used 2.9 vCPU-hours."]}}